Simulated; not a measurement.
{"formula": "Ni4Pd5", "space_group": "I4/mmm", "property": "optical response and colour of a metal", "method": {"name": "r²SCAN", "program": "dft", "known_error": "In our tests on 21 metals, its reflectance near 633 nm missed the measured one by 4 percentage points in the median, but by 19 to 28 in copper, TiN and AuAl₂, and in an earlier test by 38 in VN."}, "notes": ["The spectrum is that of independent particles, without local fields or spin–orbit coupling. The free electrons' damping isn't calculated, but taken as 0.1 eV. The transitions between bands are smeared by 0.1 eV, and their lifetimes, which would smooth peaks and dips, are left out.", "A reflectance is a flat surface's at normal incidence, and the colour is that of its mirror reflection in daylight. They and ε are means over polarisations. The film is free-standing and has that mean ε, and the sunlight is AM1.5G. The sphere is far smaller than the wavelength, and a value for a range is a mean over photon energy.", "These are the figures of the magnetic order that is given, and can change much with that order. The plasma energy and colour can be far off if the moments are false.", "The lowest plasmon is taken as the first energy at which ε₁ rises through zero with an ε₂ under 2, or under 5 if that zero is sharp.", "The remaining notes are on the crystal's structure and ground state.", "r²SCAN can give a metal moments that are too large, or that the real one lacks, and can choose the wrong order."], "values": {"unscreened_plasma_energy_of_free_electrons_eV": 5.74, "least_unscreened_plasma_energy_over_polarisations_eV": 5.6, "polarisation_of_plasmon_and_onset": "none, as they are those of the mean ε", "lowest_plasmon_eV": null, "interband_onset_eV": null, "reflectance_percent": {"450 nm": 64, "550 nm": 69, "633 nm": 72, "650 nm": 72}, "permittivity_at_633_nm": {"ε1": -16, "ε2": 19}, "interband_ε2": {"0.5 eV": 121, "0.75 eV": 72, "1 eV": 48, "1.25 eV": 35, "1.5 eV": 29, "2 eV": 18, "3 eV": 10, "5 eV": 5.1}, "plasmonic_quality_−ε1/ε2_at_633_nm": 0.81, "colour_CIELAB": {"L*": 86, "a*": 1, "b*": 4, "C*": 4}, "sunlight_absorbed_by_an_opaque_piece_percent": 27, "daylight_through_a_10_nm_film_percent": 23, "width_of_hyperbolic_range_eV": 0.0, "absorption_of_a_small_sphere_in_water_um2_per_um3": {"400 to 700 nm": 16, "700 to 1350 nm": 3.1}, "mean_interband_ε2_from_800_to_2500_nm": 56}, "structure": {"cell": {"a": 7.889, "c": 3.839}, "sites": [["Ni", "8i", 0.3448, 0, 0], ["Pd", "2a", 0, 0, 0], ["Pd", "8h", 0.329, 0.329, 0]], "relaxed_in": "r²SCAN", "starting_structure": "a calculated one from the Alexandria database"}, "ground_state": {"method": "r²SCAN", "program": "dft", "energy_above_hull_meV_per_atom": 38, "magnetic_order": "ferromagnetic"}, "notes_on_the_results": {"notes": ["The free electrons' plasma energy is 5.74 eV (5.6 across c and 6.0 along c). The mean ε₁ first rises through zero at 7.92 eV, but with an ε₂ of 2.0 that is too damped to count as a plasmon. With such a loss a zero counts only if its width is under a fifth of its energy, and this one's width is 3.05 eV. The mean ε has no plasmon up to 24 eV. By axis, the lowest plasmons are: 7.91 eV across c and none under 8 eV (a zero at 7.94 eV is too damped) along c.", "The mean ε₂ of the transitions between bands is already over 1 at 0.3 eV, the lowest energy that is looked at, so no onset is given.", "At 633 nm, depending on the polarisation, it reflects 71% across c and 73% along c, a contrast of 2 points.", "The absorption of a small sphere of it in water has no strong, clear peak between 0.5 and 5 eV, but rises to 97 μm² per μm³ by 5 eV. The sphere's plasmon needs ε₁ near −3.5 and a small ε₂.", "The remaining notes are on the crystal's structure and ground state.", "Another structure of this formula, one from Alexandria in space group Immm, lies 8 meV per atom below the crystal."]}, "run_times": {"this_property": ["r²SCAN single point with independent-particle optics (9 atoms, 1,029 k-points, 83 empty bands, spin-polarised): 12 min on 32 vCPUs (AMD EPYC)."]}}